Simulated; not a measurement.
{"material": "amorphous La₀.₉Al₀.₁O₁.₅ on 3C-SiC", "family": "amorphous insulators on silicon, germanium and other cubic channels", "design": {"channel": "3C-SiC", "host": "La", "guest": "Al", "share": 0.1, "nitrogen": 0}, "what": "band alignment of amorphous La₀.₉Al₀.₁O₁.₅ and 3C-SiC(001), as the mean of 10 stacks", "method": "A stack is periodic, with two abrupt interfaces on 3C-SiC(001), and has no native oxide, interlayer, hydrogen or fixed charge. Both of the channel's faces end in Si. The insulator has just enough extra anions to take the electrons of the faces' cut bonds. The insulator was melted and quenched between the faces by the learned potential PET-MAD, with every mass set to 25 u, under restraints that keep the channel whole, its back bonds free of anions, the anions apart and the film unpolarised. Then r²SCAN relaxed it for up to about eight steps at one k-point, with the channel's inner planes held, and lined up the two sides by the potentials at their atoms. The insulator's edges are medians over 6 cells of the glass alone, which PET-MAD quenched and r²SCAN relaxed. They are from PBE0 with 1/ε∞ of exact exchange, in one snapshot of PET-MAD's zero-point and 300 K vibrations. The channel's edges are HSE06's at r²SCAN's lattice, with the valence edge raised as spin–orbit coupling raises r²SCAN's. The code is our DFT code, but for the channel's lattice and spin–orbit shift and the glass's ε∞, which are VASP's. The optical permittivity is from r²SCAN in VASP.", "check_against_measurements": {"summary": "This method failed its check, against internal photoemission from one group on 12 channels and photoemission from seven groups on silicon. Between channels, a change in the insulator's conduction edge over the channel's valence edge was 0.68 eV off (root mean square), where 0.5 was allowed and predicting no change gives 0.70. A change of insulator was 0.69 eV off for electrons, against 0.64, and 0.87 for holes, against 0.92. Without silica, both were about twice as far off as predicting no change. Against internal photoemission, the conduction edges of insulators other than silica lay 0.5 eV too low on silicon, on average, and 0.5 eV too high on germanium. Barriers for holes were 0.7 eV too high on average, and Al₂O₃'s and HfO₂'s on silicon 0.9 to 2.3 eV too high. Nine of the alloy channels weren't compared, SiGe among them. The channel's gap, which the barrier for electrons subtracts, is unchecked, as are the density, the permittivity and the bonds.", "properties": {}}, "caveats": ["The potential feels no long-range field, and it sets where the ions near the interface end up, and so the interface's dipole. Melting eight pairs again in r²SCAN moved their mean barriers by up to 0.7 eV, and the standard errors leave that out.", "A stack has a gap if r²SCAN gives it over 0.3 eV at its one k-point. The others are averaged in, and the mean is unsound if they are the majority.", "By our own rule, a cell is partly crystallised if its cations' strongest Bragg peak is over half a perfect crystal's. Glassy ones have 0.15 to 0.4 of it, and some lie between.", "The hybrid's gaps of these glasses can miss those of real films by about 2 eV either way. Silica's is 9.9 eV against a measured 8.9 (Afanas'ev and Stesmans, 2000)."], "percent_of_stacks_with_a_gap": 100.0, "channel_gap_ev": 2.221, "values": {"electron_barrier_ev": 2.943, "hole_barrier_ev": 0.115, "insulator_gap_ev": 5.279, "density_g_cm3": 5.835, "optical_permittivity": 4.055}, "standard_errors_of_sampling": {"electron_barrier_ev": 0.129, "hole_barrier_ev": 0.114, "insulator_gap_ev": 0.087, "density_g_cm3": 0.054, "optical_permittivity": 0.044}, "standard_deviation_between_stacks_ev": 0.335, "with_the_glass_edges_from": {"r2scan": {"electron_barrier_ev": 2.409, "hole_barrier_ev": -0.775}, "hse06": {"electron_barrier_ev": 2.731, "hole_barrier_ev": -0.105}, "dielectric_dependent_pbe0_at_rest": {"electron_barrier_ev": 3.069, "hole_barrier_ev": 0.269}}, "partly_crystallised_but_counted_with_the_rest": {"stacks": "4 of 10", "cells_of_the_glass": "2 of 6"}, "definitions": "The barrier for holes is the channel's valence edge less the insulator's, and that for electrons is the insulator's conduction edge less the channel's. By our own rule, the glass's valence edge passes over one filled level for every 20 anions, which in oxides usually puts it 0.2 to 0.7 eV under the highest, and with nitrogen can put it further. Its conduction edge passes over up to as many empty levels that are spread over fewer than ten atoms.", "run_times": ["r²SCAN and HSE06 on the channel's crystal in our DFT code (8 atoms): 9 s on 16 vCPUs (AMD EPYC).", "melt, quench and vibrations of the glass with PET-MAD, 6 runs (95 atoms): 807 to 944 s each on 4 vCPUs (Intel Xeon).", "r²SCAN relaxation of the glass in our DFT code, 6 runs (95 atoms): 131 to 1,472 s each on 16 vCPUs (AMD EPYC, Intel Xeon).", "levels of the glass in our DFT code, once with HSE06 and twice with dielectric-dependent PBE0, 6 runs (95 atoms): 270 to 1,296 s each on 16 vCPUs (AMD EPYC, Intel Xeon).", "melt and quench of the insulator on the channel with PET-MAD, 10 runs (225 atoms): 466 to 1,820 s each on 16 vCPUs (AMD EPYC, Intel Xeon).", "r²SCAN relaxation of the stack in our DFT code, 10 runs (225 atoms): 111 to 300 s each on 16 vCPUs (AMD EPYC, Intel Xeon)."]}